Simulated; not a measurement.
{"formula": "NaMg(SO4)2", "space_group": "P-3m1", "property": "magnetic ground state among collinear orders", "method": {"name": "r²SCAN", "program": "dft", "known_error": "On oxides and halides that come out as metals without a U in our tests, it told rightly whether a magnet has a net moment or is an antiferromagnet in 25 of 44, and gave moments to 32 of 38 that have no magnetic order. Its competing phases and elements may have used any of our builds. Put on one zero, their energies agreed within 0.13 meV per atom in nine of ten, but about one magnetic run in fifty ended in another state."}, "notes": ["The moments are spins alone, and a site's is that within a sphere whose radius is about 0.4 of its atom's shortest bond.", "A label such as O1 counts that element's sites, in the structure's order.", "Without a U, r²SCAN can turn an insulating oxide or halide with moments into a metal.", "r²SCAN can give a metal moments that are too large, or that the real one lacks, and can choose the wrong order."], "caution": "Some of these results are doubtful; see the notes after them.", "values": {"magnetic_order": "ferromagnetic", "kind_of_order_is_decided_in_this_method": true, "net_moment_μB_per_formula_unit": 1.0, "magnetisation_T": 0.076, "site_moments_μB": {"O1": 0.15, "O2": 0.08}, "spin_polarisation_at_fermi_level_percent": -99, "whole_band_gap_of_the_insulating_spin_eV": 6.95, "list_of_orders": [{"order": "parallel spins", "energy_meV_per_magnetic_atom": 0}, {"order": "no moments", "energy_meV_per_magnetic_atom": 7.9}]}, "structure": {"cell": {"a": 5.16, "c": 6.607}, "sites": [["Na", "1a", 0, 0, 0], ["Mg", "1b", 0, 0, 0.5], ["S", "2d", "1/3", "2/3", 0.235], ["O", "2d", "1/3", "2/3", 0.0128], ["O", "6i", 0.1776, 0.8224, 0.3076]], "relaxed_in": "r²SCAN", "starting_structure": "a calculated one from the Alexandria database"}, "ground_state": {"method": "r²SCAN", "program": "dft", "energy_above_hull_meV_per_atom": 96}, "notes_on_the_results": {"notes": ["By their coarse meshes of k-points, the list's energies can be several meV off.", "The polarisation is averaged over about 0.1 eV, and is negative since it favours the minority spin.", "This is the lowest state found from nine collinear starts. The list's distances and energies, per O, are from rougher runs with fewer k-points, on the structure relaxed from parallel spins. With the two compared states relaxed and with the full k-points, the best other state lies 7.0 meV per O higher.", "The ground state's Fermi level lies about 0.2 eV below a gap of about 6.6 eV, with 1 hole between them for every 12 atoms. It is a half-metal, with its gap in the majority spin."]}}